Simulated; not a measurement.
{"formula": "Cu2TeSeS2", "space_group": "Cmc2_1", "property": "Bader charges", "method": {"name": "r²SCAN, with Bader's analysis of the density", "program": "our DFT code", "known_error": "In our tests on over 100 crystals, our DFT code's and VASP's mean charges of an element differed by 0.01 e in the median, and by about 0.3 e at most, in perchlorates, where our DFT code's match a calculation with all the electrons."}, "notes": ["A Bader charge is not an oxidation state: in a salt it's usually smaller, and in an alloy it also counts how the atoms share the space.", "Our own script averages the atoms' charges, and gives any maximum of the density on a bond between two like atoms of a non-metal or metalloid to those atoms.", "The values leave out spin–orbit coupling.", "The remaining notes are on the crystal's structure and ground state.", "r²SCAN puts Cu's and Ag's filled d levels too high, so such a compound's gap is typically 0.6 to 1.1 eV too narrow, and can close."], "structure": {"cell": {"a": 11.221, "b": 7.651, "c": 6.178}, "sites": [["Cu", "8b", 0.1862, 0.1432, 0], ["Te", "4a", 0, 0.2818, 0.4634], ["Se", "4a", 0, 0.2629, 0.8753], ["S", "8b", 0.1913, 0.1382, 0.3706]], "relaxed_in": "r²SCAN", "starting_structure": "a calculated one from the Alexandria database"}, "values": {"mean_charges_e": {"Cu": 0.54, "Te": 0.87, "Se": -0.53, "S": -0.71}, "mean_basin_volumes_Å3": {"Cu": 14.2, "Te": 28.2, "Se": 28.9, "S": 23.6}}, "ground_state": {"method": "r²SCAN", "program": "our DFT code", "energy_above_hull_meV_per_atom": 77, "magnetic_order": "none"}, "run_times": {"this_property": ["Our DFT code, r²SCAN single point with Bader charges (12 atoms, 150 k-points): 40 s on 4 vCPUs (AMD EPYC)."]}}